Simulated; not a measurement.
{"material": "rutile TiO₂ with 1 Ba for Ti and 2 F for O in 16 formula units, in the lowest arrangement found, stress-free", "wanted": "its energy against competing phases", "series": ["rutile TiO₂ with 1 Ba for Ti in 16 formula units, made neutral, in the lowest arrangement found, stress-free: what makes it neutral changes", "rutile TiO₂ with 1 M for Ti and 2 F for O in 16 formula units, in the lowest arrangement found, stress-free: M changes", "rutile TiO₂ with n times 1 Ba for Ti and 2 F for O, in the lowest arrangement found, stress-free: the share changes"], "method": "Plane-wave PAW DFT in VASP 6.6.1 (a patched build, r10), at 0 K and without spin, in a neutral periodic cell, Ti₁₅BaO₃₀F₂. It has a cutoff of 600 eV, mostly the GW potentials, a correction for Pulay stress, and 8 k-points, moved a quarter of a step off Γ. The learned potential PET-MAD relaxed all 88 distinct arrangements of the added and missing atoms. It then searched for distortions from 222 shaken starts, and PBEsol relaxed its lowest 7 minima and went on from the lowest. The arrangements had two searches, of which the second and longer favoured symmetric ones, and replaced the first only if PBEsol put it 3 meV per formula unit lower. Each functional relaxed the atoms and the lattice itself, and went on downhill wherever a vibration at Γ was unstable, alone or with a strain, whose stiffness was taken from the learned potential. So only distortions with this cell's period were tried. Each other phase has its own search and relaxations, in a cell and on a k-mesh of its own. The α-PbO₂-type cell had no test of its vibrations in DFT. HSE06's energies are for the r²SCAN+rVV10 structures, as PBEsol's on a fine k-mesh plus the hybrid's change from it on a coarse one.", "definitions": "A formula unit is that of the undoped host, TiO₂, with its share of any added or missing atoms. Energies have no zero-point or thermal part, and no surfaces. A cell's framework is the bonds of the cations on Ti's sites, up to 1.3 times each one's mean length. The cell counts as its phase while it keeps most of the ideal framework's bonds, gains few others, and keeps roughly its shape, so it may be tilted, distorted, or rebuilt around a dopant. Coordinations are Hoppe's effective ones.", "known_errors": ["Against measurements, where the first method is judged by marks that were set beforehand.", "The enthalpy from undoped rutile to anatase, brookite and α-PbO₂-type TiO₂, in r²SCAN+rVV10, PBEsol, the LDA and HSE06: 3 changes are off by 169%, 287%, 240% and 305% of their mean size (mark 50%); the sign is right in 0, 0, 0 and 0 of 3 (mark 100%). That misses.", "Every method here puts undoped anatase, brookite and α-PbO₂-type TiO₂ below rutile, though all three are measured to lie above it.", "In four cases, finer k-meshes moved these energies by up to 1.5 meV per formula unit (6% of that difference), and HSE06's by up to 4 meV (1% of that one).", "A doped cell is one arrangement, and not an average over them. So the arrangement, and the cell's shape, can decide the sign of a change, and of a trend with the share.", "The learned potential slightly favours polar forms. Of the first 135 cells that were searched again from another seed, two ended lower, by 1 and 4 meV per formula unit. "], "doubts": ["Some of these results are doubtful; see the notes after them."], "the anatase phase's energy over the rutile one's, in meV per formula unit": {"r²SCAN+rVV10": -111.5, "PBEsol": -161.8, "LDA": -135.5, "HSE06": -209.2, "methods_agree_on_the_sign": "yes"}, "the α-PbO₂-type phase's energy over the rutile one's, in meV per formula unit": {"r²SCAN+rVV10": -61.3, "PBEsol": -62.8, "LDA": -63.1, "HSE06": -62.8, "methods_agree_on_the_sign": "yes"}, "changes": {"from": "rutile TiO₂, stress-free", "the anatase phase's energy over the rutile one's, in meV per formula unit": {"r²SCAN+rVV10": -107.2, "PBEsol": -99.0, "LDA": -100.9, "HSE06": -117.9, "methods_agree_on_the_sign": "yes"}, "the α-PbO₂-type phase's energy over the rutile one's, in meV per formula unit": {"r²SCAN+rVV10": -34.7, "PBEsol": -40.4, "LDA": -34.6, "HSE06": -56.6, "methods_agree_on_the_sign": "yes"}}, "each_phase_in_r²SCAN+rVV10": {"rutile": {"space_group": "P1", "a_b_c_A": [4.663, 4.645, 3.028], "volume_per_formula_unit_A3": 32.78, "mean_bond_A_and_coordination": {"Ti": [1.943, 5.4], "Ba": [2.418, 6.2]}, "framework's_bonds": {"ideal": 96, "lost": 0, "new": 2}, "largest_shift_from_an_ideal_site_A": 0.66, "HSE06_gap_eV": 3.59}, "anatase": {"space_group": "P-4m2", "a_b_c_A": [3.776, 3.776, 10.151], "volume_per_formula_unit_A3": 36.19, "mean_bond_A_and_coordination": {"Ti": [1.937, 5.7], "Ba": [2.522, 6.0]}, "framework's_bonds": {"ideal": 96, "lost": 2, "new": 0}, "largest_shift_from_an_ideal_site_A": 0.95, "HSE06_gap_eV": 3.64}, "α-PbO₂-type": {"space_group": "P1", "a_b_c_A": [4.735, 5.439, 5.112], "volume_per_formula_unit_A3": 32.83, "mean_bond_A_and_coordination": {"Ti": [1.925, 5.2], "Ba": [2.598, 7.4]}, "framework's_bonds": {"ideal": 96, "lost": 4, "new": 6}, "largest_shift_from_an_ideal_site_A": 1.23, "HSE06_gap_eV": 4.07}}, "notes_on_the_results": {"doubts": ["The rutile cell is partly rebuilt, since its framework has 2 bonds that the ideal phase lacks.", "The α-PbO₂-type cell may be better seen as another phase, since in r²SCAN+rVV10 1 of its Ti's octahedra has twisted into a trigonal prism.", "The α-PbO₂-type cell is partly rebuilt, since its framework has 6 bonds that the ideal phase lacks."]}, "run_times": ["a search with the learned potential PET-MAD, 3 runs (48 atoms): 466 to 627 s each on 16 vCPUs (AMD EPYC).", "a search with the learned potential PET-MAD, 3 runs (48 atoms): 401 to 727 s each on 32 vCPUs (AMD EPYC, Intel Xeon).", "PBEsol relaxation in VASP, 23 runs (48 atoms): 148 to 1,363 s each on 32 vCPUs (AMD EPYC, Intel Xeon).", "PBEsol forces on displaced atoms in VASP, 26 runs (48 atoms): 1,081 to 3,087 s each on 32 vCPUs (AMD EPYC, Intel Xeon).", "r²SCAN+rVV10 relaxation in VASP, 4 runs (48 atoms): 600 to 1,994 s each on 32 vCPUs (AMD EPYC, Intel Xeon).", "PBEsol permittivity and Born charges by perturbation theory in VASP, 3 runs (48 atoms): 1,552 to 3,163 s each on 32 vCPUs (AMD EPYC).", "r²SCAN+rVV10 forces on displaced atoms in VASP, 18 runs (48 atoms): 965 to 1,980 s each on 32 vCPUs (AMD EPYC, Intel Xeon).", "r²SCAN+rVV10 relaxation under constant forces in VASP, 5 runs (48 atoms): 1,798 to 3,996 s each on 32 vCPUs (AMD EPYC, Intel Xeon).", "r²SCAN+rVV10 levels on a fine mesh in VASP (48 atoms): 1,795 s on 32 vCPUs (AMD EPYC).", "PBEsol relaxation under constant forces in VASP, 2 runs (48 atoms): 1,268 to 1,334 s each on 32 vCPUs (AMD EPYC).", "PBEsol levels on a fine mesh in VASP, 4 runs (48 atoms): 736 to 1,186 s each on 32 vCPUs (AMD EPYC).", "LDA relaxation in VASP, 3 runs (48 atoms): 186 to 1,106 s each on 32 vCPUs (AMD EPYC, Intel Xeon).", "LDA forces on displaced atoms in VASP, 9 runs (48 atoms): 252 to 2,324 s each on 32 vCPUs (AMD EPYC, Intel Xeon).", "LDA permittivity and Born charges by perturbation theory in VASP (48 atoms): 3,032 s on 32 vCPUs (Intel Xeon).", "LDA relaxation under constant forces in VASP, 6 runs (48 atoms): 300 to 1,338 s each on 32 vCPUs (AMD EPYC, Intel Xeon).", "LDA levels on a fine mesh in VASP (48 atoms): 1,087 s on 32 vCPUs (AMD EPYC).", "HSE06 single point in VASP, 3 runs (48 atoms): 1,711 to 1,825 s each on 32 vCPUs (AMD EPYC, Intel Xeon).", "dielectric-dependent hybrid single point in VASP (48 atoms): 1,980 s on 32 vCPUs (AMD EPYC)."]}